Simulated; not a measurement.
{"formula": "Cu3Au4Ga", "space_group": "Pmma", "property": "relaxed structure and formation energy", "method": {"name": "r²SCAN", "program": "dft", "known_error": "On alloys and other crystals with few anions or none in our tests, it missed measured formation enthalpies by 0.05 eV per atom and volumes by 1.5% on average. Its competing phases and elements may have used any of our builds. Put on one zero, their energies agreed within 0.13 meV per atom in nine of ten, but about one magnetic run in fifty ended in another state."}, "notes": ["A learned potential took the relaxation's first steps, and DFT finished it. No distortion of lower symmetry was looked for, except any that an order of spins or orbitals brings, so the crystal may be unstable against one.", "The values with spin–orbit coupling rest on a further run, with no atom moved. All the others leave it out.", "The hull is built from a list of measured and predicted phases of these elements, in the same method. Most of those were relaxed by a learned potential and then loosely by DFT, which in a few left the potential's cell as it was.", "In our tests the cohesive energies of 22 transition metals missed by 0.4 eV per atom on average, and a compound carries its elements' errors in proportion.", "The states at the Fermi level are averaged over about 0.1 eV.", "A label such as Cu1 counts that element's sites, in the structure's order.", "The formation energy is relative to fcc Cu, fcc Au and α-Ga.", "Our list of phases has no other structure of this formula, so none was compared."], "structure": {"cell": {"a": 8.94, "b": 5.895, "c": 4.538}, "sites": [["Cu", "2a", 0, 0, 0], ["Cu", "2e", 0.25, 0, 0.4076], ["Cu", "2f", 0.25, 0.5, 0.4087], ["Au", "4h", 0, 0.2473, 0.5], ["Au", "4k", 0.25, 0.2473, 0.916], ["Ga", "2b", 0, 0.5, 0]], "relaxed_in": "r²SCAN", "before_relaxation": {"source": "a calculated one from the Alexandria database", "space_group": "Pmma", "cell": {"a": 9.214, "b": 5.782, "c": 4.668}, "sites": [["Cu", "2a", 0, 0, 0], ["Cu", "2e", 0.25, 0, 0.3975], ["Cu", "2f", 0.25, 0.5, 0.4008], ["Au", "4h", 0, 0.248, 0.5], ["Au", "4k", 0.25, 0.248, 0.9069], ["Ga", "2b", 0, 0.5, 0]]}}, "values": {"formation_energy_eV_per_atom": -0.076, "energy_above_hull_meV_per_atom": 20, "cohesive_energy_eV_per_atom": 3.6, "band_gap_eV": 0.0, "states_at_fermi_level_per_eV_per_atom": 0.28, "unenhanced_sommerfeld_coefficient_mJ_per_K2_per_mol_of_atoms": 0.65, "density_g_per_cm3": 14.56, "volume_Å3_per_atom": 14.95, "magnetic_order": "none", "formation_energy_with_spin_orbit_eV_per_atom": -0.085, "band_gap_with_spin_orbit_eV": 0.0, "states_at_fermi_level_with_spin_orbit_per_eV_per_atom": 0.28, "dimensions_of_bonding": 3, "is_polar": false, "nearest_neighbours_Å": {"Cu–Au": 2.67, "Au–Ga": 2.71}, "neighbours": {"Cu1": "8 Au at 2.70 Å, 2 Cu at 2.90 Å and 2 Ga at 2.95 Å [cuboctahedron]", "Cu2": "8 Au (2 at 2.67, 4 at 2.70 and 2 at 2.73 Å) and 4 Cu (2 at 2.90 and 2 at 2.95 Å) [anticuboctahedron]", "Cu3": "8 Au (2 at 2.69, 4 at 2.72 and 2 at 2.74 Å), 2 Ga at 2.90 Å and 2 Cu at 2.95 Å [anticuboctahedron]", "Au1": "6 Cu (4 at 2.70 and 2 at 2.72 Å), 2 Ga at 2.71 Å and 4 Au (1 at 2.92, 2 at 2.93 and 1 at 2.98 Å) [cuboctahedron]", "Au2": "6 Cu at 2.67 to 2.74 Å, 2 Ga at 2.71 Å and 4 Au (1 at 2.92, 2 at 2.93 and 1 at 2.98 Å) [anticuboctahedron]", "Ga": "8 Au at 2.71 Å and 4 Cu (2 at 2.90 and 2 at 2.95 Å) [cuboctahedron]"}, "lowest_mixture_of_other_formulas": [{"formula": "CuAu", "space_group": "P4/mmm", "share_of_atoms": 0.75, "formation_energy_eV_per_atom": -0.055, "structure_is_from": "the Materials Project"}, {"formula": "AuGa", "space_group": "Pnma", "share_of_atoms": 0.25, "formation_energy_eV_per_atom": -0.219, "structure_is_from": "the Materials Project"}], "energy_above_that_mixture_meV_per_atom": 20}, "notes_on_the_results": {"notes": ["The relaxed crystal is itself among the listed phases, one from Alexandria.", "No lower state came from starting with parallel spins."]}, "run_times": {"relaxation_and_ground_state": ["The learned potential PET-MAD, first guess at the structure, which DFT may not use (16 atoms): 11 s on 4 vCPUs (Intel Xeon).", "r²SCAN single point, 4 runs (16 atoms): from 27 s (36 k-points, spin-polarised) to 52 s (120 k-points, spin-polarised, light settings) on 4 vCPUs (Intel Xeon), summing to 2.5 min.", "r²SCAN single point (16 atoms, 378 k-points): 15 s on 16 vCPUs (AMD EPYC).", "r²SCAN relaxation, 2 runs (16 atoms): 20 s (180 k-points, 6 steps) and 33 s (378 k-points, 9 steps) on 16 vCPUs.", "r²SCAN single point with band energies (16 atoms, 180 k-points, bands at 180 k-points): 40 s on 16 vCPUs (Intel Xeon).", "r²SCAN single point with density of states (16 atoms, 108 k-points, 864-point k-mesh for the density of states): 15 s on 16 vCPUs (AMD EPYC).", "r²SCAN+SOC single point with density of states (16 atoms, 108 k-points, 864-point k-mesh for the density of states): 62 s on 16 vCPUs (AMD EPYC).", "Together these used 60 vCPU-minutes."]}}